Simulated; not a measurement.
{"formula": "Ba2FeInO6", "space_group": "P4/mmm", "property": "magnetocrystalline anisotropy and orbital moments", "method": {"name": "r²SCAN with spin–orbit coupling, by second variation with a local stand-in for r²SCAN's exchange–correlation kernel in the spins' response", "program": "dft", "known_error": "On 20 ferromagnetic metals in our tests, given their measured structures and orders, it had the measured easy direction for 15 and the anisotropy constant within a factor of two for 10, but another order can reverse its sign."}, "notes": ["These values belong to the calculated collinear order, which may well not be the real one, and another order would have others.", "The finest k-mesh has 3,240 points, with 85 empty bands and a smearing of 0.1 eV.", "An element's sites are numbered as they come in the structure.", "The remaining notes are on the crystal's structure and ground state.", "r²SCAN+U can choose the wrong magnetic order, or give one to a crystal that really has none."], "caution": "The crystal's structure or ground state is in some doubt; see the notes after the results.", "values": {"anisotropy_constant_MJ_per_m3": null}, "structure": {"cell": {"a": 4.101, "c": 8.17}, "sites": [["Ba", "2g", 0, 0, 0.2425], ["Fe", "1c", 0.5, 0.5, 0], ["In", "1d", 0.5, 0.5, 0.5], ["O", "2e", 0, 0.5, 0.5], ["O", "2f", 0, 0.5, 0], ["O", "2h", 0.5, 0.5, 0.2224]], "relaxed_in": "r²SCAN+U (U = 2.5 eV on Fe)", "starting_structure": "a calculated one from the Alexandria database"}, "ground_state": {"method": "r²SCAN+U", "program": "dft", "energy_above_hull_meV_per_atom": 72, "magnetic_order": "ferromagnetic", "kind_of_order_is_decided_in_this_method": false}, "notes_on_the_results": {"notes": ["None of the figures below is given as a value, since it is an oxide or a halide that comes out as a metal, which is often false and then spoils the anisotropy.", "Spin–orbit coupling is added to the collinear state by second variation. In r²SCAN the spin moments within atomic spheres are Fe 2.89, O1 −0.07, O2 0.09, O3 0.15 μB. This calculation leaves out the U, so its moments and gap differ from the ground state's. The net spin moment gives μ₀M = 0.31 T.", "The spins come out lying in the plane at right angles to c. Along c they cost 0.45 meV per magnetic atom more, so K = −0.53 MJ/m³, to within about 0.01 from the k-points and their smearing.", "Orbital moments within atomic spheres, in second variation, with the spins along c and then along a, and positive where parallel to the atom's spin: Fe 0.014 and 0.006; O2 0.003 and 0.001; O3 −0.001 and 0.003 μB.", "The remaining notes are on the crystal's structure and ground state.", "The magnetic order is undecided, since the lowest states are too close to rank with confidence.", "The crystal comes out as a metal with its U, which suits insulators: a U favours moments, and an order of charges or orbitals that would open a gap can be missed."]}, "run_times": {"this_property": ["r²SCAN single point with force-theorem magnetic anisotropy, 2 runs (10 atoms, 405 k-points, spin-polarised): 13 s and 94 s (3,240-point k-mesh for the non-self-consistent bands) on 16 vCPUs.", "pymatgen, Ewald sums of magnetic dipoles: 1 s on 4 vCPUs (AMD EPYC).", "Together these used 29 vCPU-minutes."]}}